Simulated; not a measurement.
{"formula": "AgI2", "space_group": "P-1", "property": "effective masses", "method": {"name": "r²SCAN+rVV10 without spin–orbit coupling or phonons, as the bare bands' conductivity masses, averaged over each edge's carriers at 300 K", "program": "The DFT code and BoltzTraP2 26.3.1", "known_error": "In our tests against HSE06 with spin–orbit coupling, r²SCAN's mean masses were 8% off for the electrons of 12 semiconductors and 13% off for the holes of nine, which were mostly too light."}, "notes": ["A carrier's mass is the harmonic mean over directions.", "The distance to the next band is the least at one k-point, among the states within 0.1 eV of the edge.", "Spin–orbit coupling on its heavy atoms can change the masses markedly.", "Coordinates of k are in the reciprocal axes of the conventional cell."], "caution": "Some of these results are doubtful; see the notes after them.", "values": {"electron_mass_mₑ": 0.37, "electron_masses_by_direction_mₑ": {"at 31° from [111]": 0.13, "at 25° from [1−10]": 5.8, "at 8° from [10−1]": 8.2}, "electron_mass_within_layers_mₑ": 0.63, "electron_density_of_states_mass_mₑ": 2.3, "effective_density_of_conduction_states_at_300_K_per_cm3": 8.6e+19, "conduction_bottom_at": "zone-boundary point k = (0.5, 0, −0.5)", "distance_to_the_next_conduction_band_eV": 2.19, "hole_mass_mₑ": 0.42, "hole_masses_by_direction_mₑ": {"at 30° from [111]": 0.16, "at 11° from [1−11]": 1.8, "at 21° from [1−1−1]": 2.2}, "hole_mass_within_layers_mₑ": 0.62, "hole_density_of_states_mass_mₑ": 1.0, "effective_density_of_valence_states_at_300_K_per_cm3": 2.6e+19, "valence_top_at": "zone-boundary point k = (0, 0.5, −0.5)", "distance_to_the_next_valence_band_eV": 0.12}, "structure": {"cell": {"a": 4.574, "b": 5.346, "c": 9.126, "alpha": 100.61, "beta": 101.2, "gamma": 98.26}, "sites": [["Ag", "2i", 0.212, -0.0012, 0.1376], ["I", "2i", 0.2233, 0.6728, 0.8509], ["I", "2i", 0.2899, 0.7871, 0.3999]], "relaxed_in": "r²SCAN+rVV10", "starting_structure": "a calculated one from the Alexandria database"}, "ground_state": {"method": "r²SCAN+rVV10", "program": "dft", "energy_above_hull_meV_per_atom": 10, "magnetic_order": "none"}, "notes_on_the_results": {"notes": ["The interpolation failed our checks on a uniform k-mesh of 280 points, so these masses are from one of 750, with any finer points near the band edges.", "A check of the slopes at some points suggests that the interpolation makes the holes about 9% too heavy.", "The remaining notes are on the crystal's structure and ground state.", "At its size, the gap in r²SCAN+rVV10 is typically 20 to 40% too narrow, by our tests, and can be under half the real one."]}, "run_times": {"this_property": ["r²SCAN+rVV10 single point with band energies, 10 runs (6 atoms, 48 k-points): from 8 s (bands at 320 k-points) to 19 s (bands at 811 k-points) on 16 vCPUs (AMD EPYC), summing to 2.0 min.", "BoltzTraP2, band interpolation and Boltzmann transport (6 atoms, 4 bands, 673 irreducible k-points): 10 s on 4 vCPUs (AMD EPYC).", "BoltzTraP2, band interpolation and Boltzmann transport (6 atoms, 4 bands, 1,919 irreducible k-points): 76 s on 32 vCPUs (AMD EPYC).", "Together these used 73 vCPU-minutes."]}}